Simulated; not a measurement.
{"formula": "SrAl2O4", "space_group": "P2_1", "property": "the band gap in the modified Becke–Johnson potential, a semilocal stand-in for a hybrid", "method": {"name": "the mBJ potential, starting from the crystal as relaxed in r²SCAN", "program": "VASP 6.6.1", "run_in": "mBJ", "in_general": "Tran and Blaha's potential (2009) is made for gaps. It is self-consistent on the ground state's structure and magnetic order, without spin–orbit coupling. In our tests against measured gaps, it erred by 0.2 eV without bias for 29 common s–p semiconductors, where r²SCAN was 0.55 too low. mBJ averaged 0.7 too low for wide-gap insulators, 0.4 for empty d shells and 1.3 for copper(I). Open d shells can be far off. VASP gives the potential and its levels, and our own scripts find the band edges.", "caveats": ["The authors of mBJ fitted its two parameters to the measured band gaps of 23 solids, and this crystal may have been among them."]}, "structure": {"cell": {"a": 5.164, "b": 8.808, "c": 8.445, "beta": 93.5}, "sites": [["Sr", "2a", 0.199, 0, 0.0303], ["Sr", "2a", 0.2516, 0.9929, 0.4898], ["Al", "2a", 0.2, 0.323, 0.32], ["Al", "2a", 0.2222, 0.3247, 0.7082], ["Al", "2a", 0.2713, 0.6547, 0.2], ["Al", "2a", 0.2883, 0.662, 0.8099], ["O", "2a", 0.0623, 0.1985, 0.8287], ["O", "2a", 0.0979, 0.8276, 0.7941], ["O", "2a", 0.1016, 0.5093, 0.7322], ["O", "2a", 0.1181, 0.275, 0.5131], ["O", "2a", 0.3439, 0.5027, 0.3282], ["O", "2a", 0.3541, 0.6064, 0.0082], ["O", "2a", 0.4083, 0.1769, 0.2687], ["O", "2a", 0.4369, 0.8218, 0.2639]], "relaxed_in": "r²SCAN", "starting_structure": "a measured one from the Crystallography Open Database"}, "values": {"band_gap_in_mBJ_in_eV": 6.67, "excess_of_the_least_direct_gap_over_the_band_gap_in_mBJ_in_eV": 0.06}, "notes_on_the_results": {"notes": ["Band gap in mBJ, by VASP, on the structure that r²SCAN gave: 6.67 eV, indirect, from the zone-boundary point k = (0.5, 0, 0) to Γ. The least direct gap is 6.74 eV, at Γ. Here k is in the reciprocal axes of the conventional cell.", "The potential's strength c, which follows from the cell's mean of |∇ρ|/ρ, is 1.41. Becke and Johnson's own potential has c = 1.", "Band gap in r²SCAN itself, by our DFT code in the ground state: 4.92 eV, indirect, from the zone-boundary point k = (0.5, 0, 0) to Γ."]}, "run_times": {"this_calculation": ["VASP, mBJ ground state and band-edge search (28 atoms, 24 k-points): 5.7 min on 16 vCPUs (AMD EPYC)."]}}